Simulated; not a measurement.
{"formula": "Zn3In2O6", "space_group": "R3m", "property": "dielectric response", "method": {"name": "r²SCAN perturbation theory, at 0 K", "program": "dft", "known_error": "In our tests against measurements, in r²SCAN, electronic permittivities of main-group and closed-shell compounds were typically 4% too high (65 crystals), and static ones under 20 were 4% off (85, mostly measured at room temperature)."}, "notes": ["In our tests on crystals that have gaps under 1.5 eV and no Pb or Bi, the electronic permittivity was up to 40% off.", "The indices and the reflectance, at normal incidence, hold well below the gap and above the vibrations, and the polarisability is by Clausius and Mossotti's relation. A single permittivity is a mean over directions, and the single index and the reflectance follow from the mean electronic permittivity. The principal indices are listed lowest first, and the birefringence is their spread.", "Tensors have x along a and y in the plane of a and b, and a Born tensor is that of the atom at its site's listed position, with a row for each direction of the field. An element's sites are numbered in the structure's order.", "The listed frequencies are harmonic, at Γ and transverse, with each degenerate set given once. Stability away from Γ wasn't calculated.", "The static permittivity is for a cell that keeps its shape, so it leaves out any part from a piezoelectric strain.", "The remaining notes are on the crystal's structure and ground state.", "The gap of an oxide of Zn, Cd, In or tetravalent Sn in r²SCAN is often half the real one."], "caution": "Some of these results are doubtful; see the notes after them.", "values": {"static_permittivity": 13.5, "electronic_permittivity": 4.46, "ionic_permittivity": 9.08, "refractive_index": 2.11, "principal_refractive_indices": [2.099, 2.117, 2.117], "birefringence": 0.019, "reflectance_below_the_gap": 0.128, "electronic_polarisability_Å3_per_formula_unit": 17.9, "static_permittivity_tensor": [[11.0, 0, 0], [0, 11.0, 0], [0, 0, 18.6]], "electronic_permittivity_tensor": [[4.48, 0, 0], [0, 4.48, 0], [0, 0, 4.4]], "born_charges_e": [{"site": "Zn1", "mean": 2.2, "tensor": [[2.12, 0, 0], [0, 2.12, 0], [0, 0, 2.36]]}, {"site": "Zn2", "mean": 2.15, "tensor": [[2.11, 0, 0], [0, 2.11, 0], [0, 0, 2.24]]}, {"site": "Zn3", "mean": 2.21, "tensor": [[2.16, 0, 0], [0, 2.16, 0], [0, 0, 2.29]]}, {"site": "In1", "mean": 3.23, "tensor": [[3.56, 0, 0], [0, 3.56, 0], [0, 0, 2.57]]}, {"site": "In2", "mean": 3.02, "tensor": [[2.91, 0, 0], [0, 2.91, 0], [0, 0, 3.25]]}, {"site": "O1", "mean": -2.11, "tensor": [[-2.29, 0, 0], [0, -2.29, 0], [0, 0, -1.76]]}, {"site": "O2", "mean": -2.15, "tensor": [[-2.16, 0, 0], [0, -2.16, 0], [0, 0, -2.13]]}, {"site": "O3", "mean": -2.13, "tensor": [[-2.12, 0, 0], [0, -2.12, 0], [0, 0, -2.15]]}, {"site": "O4", "mean": -2.13, "tensor": [[-2.11, 0, 0], [0, -2.11, 0], [0, 0, -2.16]]}, {"site": "O5", "mean": -2.14, "tensor": [[-2.1, 0, 0], [0, -2.1, 0], [0, 0, -2.23]]}, {"site": "O6", "mean": -2.14, "tensor": [[-2.07, 0, 0], [0, -2.07, 0], [0, 0, -2.28]]}], "infrared_active_frequencies_cm-1": [54, 67, 90, 102, 106, 149, 201, 228, 241, 310, 327, 336, 345, 361, 424, 508, 539, 587, 626, 714], "permittivity_that_each_adds": [0.14, 0.0, 0.01, 2.14, 0.02, 0.01, 1.43, 0.34, 0.04, 2.31, 0.97, 0.5, 0.13, 0.1, 0.73, 0.01, 0.0, 0.03, 0.0, 0.16], "other_optical_frequencies_cm-1": [], "highest_polar_longitudinal_frequency_cm-1": 742}, "structure": {"cell": {"a": 3.409, "c": 41.712}, "sites": [["Zn", "3a", 0, 0, 0], ["Zn", "3a", 0, 0, 0.1312], ["Zn", "3a", 0, 0, 0.5239], ["In", "3a", 0, 0, 0.2619], ["In", "3a", 0, 0, 0.3992], ["O", "3a", 0, 0, 0.0673], ["O", "3a", 0, 0, 0.1784], ["O", "3a", 0, 0, 0.3471], ["O", "3a", 0, 0, 0.452], ["O", "3a", 0, 0, 0.571], ["O", "3a", 0, 0, 0.9536]], "relaxed_in": "r²SCAN", "starting_structure": "a calculated one from the Alexandria database"}, "ground_state": {"method": "r²SCAN", "program": "dft", "energy_above_hull_meV_per_atom": 84, "magnetic_order": "none"}, "notes_on_the_results": {"notes": ["The k-mesh may be coarse for the vibrations. It wasn't refined further, since a small error in their forces would change the static permittivity by under 4%.", "The least direct gap is only 1.08 eV in r²SCAN, whose gaps are usually too narrow, so the electronic permittivity and the figures that grow with it may be too large. In our tests r²SCAN's ε∞ was 7% above measurement in GaAs, but 29% in Cu₂O, whose band edge has d states.", "Of the 9.08 that the ions add to the mean permittivity, 2.31 comes from the vibration at 310 cm⁻¹ (kinetic energy 84% O and 11% In), 2.14 from that at 102 cm⁻¹ (54% In, 34% O and 12% Zn) and 1.43 from that at 201 cm⁻¹ (57% O, 27% Zn and 17% In). The lowest vibration that adds 0.1 or more is at 54 cm⁻¹ (71% In, 16% O and 13% Zn), and adds 0.14. The polar vibrations' mean frequency, weighted by what each adds and taken over inverse squares, is 162 cm⁻¹.", "The lowest optical vibration's kinetic energy is 71% In, 16% O and 13% Zn, and the highest one's 89% O and 11% In.", "The remaining notes are on the crystal's structure and ground state.", "Another structure of this formula, one from the Materials Project in space group P2_1/m, lies 44 meV per atom below the crystal."]}, "run_times": {"this_property": ["r²SCAN DFPT Γ-point phonons, permittivity and Born charges with their ground state (11 atoms, 196 k-points, further k-points of its own for the field's response): 77 s on 16 vCPUs (Intel Xeon)."]}}